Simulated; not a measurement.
{"formula": "LaSeF", "space_group": "P6_3/mmc", "property": "lattice thermal conductivity", "of": {"temperature_K": 600}, "method": {"name": "the phonons' Boltzmann equation with three-phonon, four-phonon and isotope scattering, and wave-like tunnelling between branches, on forces from r²SCAN", "program": "The DFT code, phono3py 4.13 and FourPhonon 1.3, with our own scripts for the force constants", "known_error": "In our test of r²SCAN near 300 K on 44 crystals that are bonded in three dimensions, it lay typically 13% above single crystals' measured values and 50% above polycrystals', and one in ten was off by a factor of 2."}, "notes": ["The crystal is taken as perfectly ordered, and any mixing of its elements on one kind of site, as in a solid solution, would usually lower the conductivity, and greatly if their masses differ widely.", "The conductivity is a mean over directions, for the perfect lattice as it is at 0 K, whether or not that survives to this temperature.", "The force constants were fitted to the forces in 92 randomly displaced supercells, with Born charges found by perturbation theory with r²SCAN.", "The strongest bonds set the cubic forces' share, which says little of a loosely held atom.", "The carriers' medians are weighted by the heat that each mode carries, and that of the free path needn't be the product of the other two. These medians follow whichever modes still carry the heat, so more scattering can raise them.", "Branches are counted from the lowest at each wavevector.", "The phonons' mesh has 2,025 wavevectors, and a listed mode's share of the heat is that of all its equivalent wavevectors together. The modes nearest Γ also stand for the longer waves that the mesh misses, so their shares, and those of the lowest frequencies, depend on the mesh. The four-phonon rates are sampled at random, so the lifetime and share of a mode that is scattered mostly that way can be far off.", "Tunnelling between branches is in the conductivity, and is left out of the shares of the heat and of the medians.", "The grains' walls are taken to scatter every phonon. The values by axis within one grain have the bulk crystal's tunnelling.", "Wavevectors q are in the reciprocal axes of the conventional cell.", "The remaining notes are on the crystal's structure and ground state.", "The gap in r²SCAN is typically 20 to 30% too narrow, by our tests."], "caution": "The crystal's structure or ground state is in some doubt; see the notes after the results.", "values": {"conductivity_W_per_m_K": 2.4, "conductivity_by_axis_W_per_m_K": {"a": 2.4, "b": 2.4, "c": 2.2}, "isotopically_pure_conductivity_W_per_m_K": 2.4, "conductivity_in_100_nm_grains_W_per_m_K": 2.1, "conductivity_by_axis_within_one_100_nm_grain_W_per_m_K": {"a": 2.1, "b": 2.1, "c": 1.9}, "frequency_below_which_heat_is_carried_in_100_nm_grains_cm-1": {"50%": 79, "90%": 136}, "percent_of_heat_by_the_lowest_three_branches_in_100_nm_grains": 54, "lattice_thermal_diffusivity_mm2_per_s": 1.2, "isochoric_heat_capacity_MJ_per_m3_K": 1.92, "heat_carriers": {"median_free_path_nm": 8.6, "median_speed_km_per_s": 2.3, "median_lifetime_ps": 4.0, "percent_of_heat_capacity_that_carries_half_the_heat": 3.6}, "frequency_below_which_heat_is_carried_cm-1": {"50%": 75, "90%": 130}, "percent_of_heat_by_frequency_cm-1": {"0 to 20": 5, "20 to 40": 14, "40 to 60": 15, "60 to 80": 24, "80 to 100": 19, "100 to 120": 11, "120 to 140": 5, "140 to 160": 2, "160 to 180": 2, "over 180": 4}, "percent_of_heat_by_branch": {"1": 15, "2": 19, "3": 24, "4": 12, "5": 12, "6": 4, "7 to 18": 15}, "modes_that_carry_the_most_heat": [{"branch": 3, "at": "q = (1/15, 0, 0)", "equivalent_wavevectors": 6, "frequency_cm-1": 31, "speed_km_per_s": 5.1, "lifetime_ps": 18, "percent_of_heat": 3.9}, {"branch": 3, "at": "q = (1/15, 0, 1/9)", "equivalent_wavevectors": 12, "frequency_cm-1": 37, "speed_km_per_s": 4.8, "lifetime_ps": 7.8, "percent_of_heat": 2.4}, {"branch": 2, "at": "q = (1/15, 0, 1/9)", "equivalent_wavevectors": 12, "frequency_cm-1": 21, "speed_km_per_s": 2.7, "lifetime_ps": 15, "percent_of_heat": 1.4}, {"branch": 3, "at": "q = (0, 0, 1/9)", "equivalent_wavevectors": 2, "frequency_cm-1": 20, "speed_km_per_s": 4.4, "lifetime_ps": 34, "percent_of_heat": 1.4}, {"branch": 3, "at": "q = (1/15, 1/15, 1/9)", "equivalent_wavevectors": 12, "frequency_cm-1": 56, "speed_km_per_s": 4.5, "lifetime_ps": 4.9, "percent_of_heat": 1.1}, {"branch": 3, "at": "q = (2/15, 0, 1/9)", "equivalent_wavevectors": 12, "frequency_cm-1": 63, "speed_km_per_s": 4.5, "lifetime_ps": 5.3, "percent_of_heat": 1.1}, {"branch": 3, "at": "q = (1/15, 0, 2/9)", "equivalent_wavevectors": 12, "frequency_cm-1": 49, "speed_km_per_s": 4.3, "lifetime_ps": 5.5, "percent_of_heat": 1.1}, {"branch": 1, "at": "q = (1/15, 0, 0)", "equivalent_wavevectors": 6, "frequency_cm-1": 15, "speed_km_per_s": 2.5, "lifetime_ps": 18, "percent_of_heat": 1.0}], "heat_capacity_weighted_anharmonic_linewidth_percent_of_frequency": 3.3, "that_linewidth_without_four_phonon_scattering_percent": 2.2, "cubic_forces_at_classical_thermal_displacements_percent_of_harmonic": 21, "four_phonon_percent_of_heat_carrying_phonons_scattering": 22, "tunnelling_percent_of_conductivity": 5}, "structure": {"cell": {"a": 4.223, "c": 8.247}, "sites": [["La", "2c", "1/3", "2/3", 0.25], ["Se", "2a", 0, 0, 0], ["F", "2d", "1/3", "2/3", 0.75]], "relaxed_in": "r²SCAN", "starting_structure": "a calculated one from the Materials Project"}, "ground_state": {"method": "r²SCAN", "program": "dft", "energy_above_hull_meV_per_atom": 0, "magnetic_order": "none"}, "notes_on_the_results": {"notes": ["The conductivity would be 35% higher without four-phonon scattering, and unchanged in the relaxation-time approximation.", "Our own correction for the longest sound waves, which phono3py's mesh samples poorly, gives 5% of the conductivity.", "Tunnelling isn't calculated again for the mean values without four-phonon scattering, with one isotope of each element and in grains, but is held at 0.13 W/(m K).", "By the fitted force constants, the lowest optical mode at Γ is 78 cm⁻¹, moving the atoms mostly perpendicular to c, with 94% of its kinetic energy on La; and the lowest mode of the waves that double the cell, at A, is 51 cm⁻¹, moving the atoms mostly perpendicular to c, with 67% of its kinetic energy on La and 26% on Se.", "A separate calculation of its harmonic spectrum, by frozen waves, found no imaginary mode at its own wavevectors.", "The remaining notes are on the crystal's structure and ground state.", "Only estimates put some other structures of this formula higher, so one may still be lower. They rest partly on a stored DFT result in the DFT code's r²SCAN+D4, shifted by a fit to the scale of the DFT code's r²SCAN, and partly on structures that a learned potential relaxed, and DFT didn't."]}, "run_times": {"this_property": ["Drawing of randomly displaced supercells: 1 s on 4 vCPUs (Intel Xeon).", "r²SCAN single point, 96 runs: from 9 s (18 atoms, 2×2×2 k-mesh) to 31 s (30 atoms, 12 k-points) on 4 vCPUs (AMD EPYC), summing to 24 min.", "r²SCAN DFPT permittivity and Born charges with their ground state (6 atoms, 196 k-points, further k-points of its own for the field's response): 30 s on 4 vCPUs (AMD EPYC).", "phono3py and FourPhonon, phonon Boltzmann transport with three-phonon scattering and randomly sampled four-phonon processes, after a fit of force constants to given forces (6 atoms, 2,025 three-phonon q-points): 2.5 min on 16 vCPUs (AMD EPYC).", "Together these used 2.3 vCPU-hours."]}}